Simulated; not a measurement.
{"formula": "LaMoRuP2", "space_group": "I-4m2", "property": "optical response and colour of a metal", "method": {"name": "r²SCAN", "program": "dft", "known_error": "In our tests on 21 metals, its reflectance near 633 nm missed the measured one by 4 percentage points in the median, but by 19 to 28 in copper, TiN and AuAl₂, and in an earlier test by 38 in VN."}, "notes": ["The spectrum is that of independent particles, without local fields or spin–orbit coupling. The free electrons' damping isn't calculated, but taken as 0.1 eV. The transitions between bands are smeared by 0.1 eV, and their lifetimes, which would smooth peaks and dips, are left out.", "A reflectance is a flat surface's at normal incidence, and the colour is that of its mirror reflection in daylight. They and ε are means over polarisations. The film is free-standing and has that mean ε, and the sunlight is AM1.5G. The sphere is far smaller than the wavelength, and a value for a range is a mean over photon energy.", "r²SCAN misplaces the f levels of La, so the transitions from or to them are unreliable.", "The lowest plasmon is taken as the first energy at which ε₁ rises through zero with an ε₂ under 2, or under 5 if that zero is sharp. The strongest peak of energy loss can lie far higher. Over 8 eV ε₁ often grazes zero, so the plasmon can be many eV wide, and another zero could have counted. Its energy hasn't been tested against measurement."], "structure": {"cell": {"a": 4.178, "c": 10.416}, "sites": [["La", "2a", 0, 0, 0], ["Mo", "2c", 0, 0.5, 0.25], ["Ru", "2d", 0, 0.5, 0.75], ["P", "4e", 0, 0, 0.3551]], "relaxed_in": "r²SCAN", "starting_structure": "a calculated one from the Alexandria database"}, "values": {"unscreened_plasma_energy_of_free_electrons_eV": 3.58, "least_unscreened_plasma_energy_over_polarisations_eV": 3.12, "polarisation_of_plasmon_and_onset": "along c", "lowest_plasmon_eV": 16.78, "interband_onset_eV": null, "reflectance_percent": {"450 nm": 48, "550 nm": 46, "633 nm": 46, "650 nm": 46}, "permittivity_at_633_nm": {"ε1": 6.8, "ε2": 16}, "interband_ε2": {"0.5 eV": 56, "0.75 eV": 35, "1 eV": 18, "1.25 eV": 15, "1.5 eV": 15, "2 eV": 16, "3 eV": 11, "5 eV": 10}, "colour_CIELAB": {"L*": 74, "a*": 1, "b*": -1, "C*": 1}, "sunlight_absorbed_by_an_opaque_piece_percent": 49, "daylight_through_a_10_nm_film_percent": 27, "width_of_hyperbolic_range_eV": 0.0, "absorption_of_a_small_sphere_in_water_um2_per_um3": {"400 to 700 nm": 15, "700 to 1350 nm": 7.4}, "mean_interband_ε2_from_800_to_2500_nm": 26}, "ground_state": {"method": "r²SCAN", "program": "dft", "energy_above_hull_meV_per_atom": 123, "magnetic_order": "none"}, "notes_on_the_results": {"notes": ["The free electrons' plasma energy is 3.58 eV (3.1 across c and 4.4 along c). The plasmon is given for light polarised along c, where the crystal conducts best. That polarisation's ε₁ first rises through zero at 1.39 eV, but with an ε₂ of 14 that is too damped to count as a plasmon. The lowest zero that is sharp, or has little loss, is the plasmon at 16.78 eV.", "Up to 8 eV, the mean ε₂ of the transitions between bands has a local peak of 12 at 6.2 eV. For light polarised along c, the ε₂ of the transitions between bands is already over 1 at 0.3 eV, the lowest energy that is looked at, so no onset is given. A clear window, in which it stays under 1 just above the plasmon, is looked for only where the plasmon lies under 5 eV.", "The absorption of a small sphere of it in water has no strong, clear peak between 0.5 and 5 eV, but rises to 39 μm² per μm³ by 5 eV. The sphere's plasmon needs ε₁ near −3.5 and a small ε₂.", "From 1.16 eV to 1.38 eV, ε₁ is negative for one polarisation and positive for another, and that is the widest of several such stretches. But to count as hyperbolic it has to be larger in size than ε₂ in both, and no such range is 0.05 eV wide. Within that stretch it comes nearest at 1.27 eV, where ε is 3.1 + 16i across c and −3.0 + 14i along c."]}, "run_times": {"this_property": ["r²SCAN single point with independent-particle optics (5 atoms, 864 k-points, 77 bands, k·p interpolation between the k-points): 87 s on 4 vCPUs (Intel Xeon)."]}}